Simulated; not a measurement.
{"formula": "Sr2Rh4GaSn3", "space_group": "P-4m2", "property": "plasma frequency and Fermi velocity", "method": {"name": "r²SCAN", "program": "The DFT code and BoltzTraP2 26.3.1", "known_error": "In our tests on 28 metals, its plasma frequencies missed the measured ones by 13% in the median and were mostly too high, most of all in the magnets Fe and FeSn, at 1.7 and 2.6 times the measured."}, "notes": ["BoltzTraP2 interpolated the bands from 105 irreducible k-points. The sums over the Fermi surface are at 300 K, without spin–orbit coupling. The plasma frequency is Drude's, unscreened. All electrons are taken to have one mean free path λ, which isn't calculated. Correlations that make electrons heavier are left out."], "structure": {"cell": {"a": 4.475, "c": 10.711}, "sites": [["Sr", "2g", 0, 0.5, 0.2503], ["Rh", "1a", 0, 0, 0], ["Rh", "1b", 0.5, 0.5, 0], ["Rh", "2g", 0, 0.5, 0.624], ["Ga", "1c", 0.5, 0.5, 0.5], ["Sn", "1d", 0, 0, 0.5], ["Sn", "2g", 0, 0.5, 0.8718]], "relaxed_in": "r²SCAN", "starting_structure": "a calculated one from the Alexandria database"}, "values": {"plasma_frequency_eV": 3.88, "rms_fermi_velocity_1e5_m_per_s": 4.98, "resistivity_times_mean_free_path_1e-16_ohm_m2": 17.1, "lowest_plasma_frequency_eV": 2.97, "highest_plasma_frequency_eV": 4.26, "resistivity_times_mean_free_path_along_best_axis_1e-16_ohm_m2": 13.9, "resistivity_times_mean_free_path_along_worst_axis_1e-16_ohm_m2": 31.6}, "ground_state": {"method": "r²SCAN", "program": "dft", "energy_above_hull_meV_per_atom": 21, "magnetic_order": "none"}, "notes_on_the_results": {"notes": ["The plasma frequency is 4.26 eV in the ab plane and 2.97 along c, with a root mean square of 3.88. On their own k-mesh, these sums have 0.50 states per eV and atom at the Fermi level.", "The resistivity times λ is 13.9 × 10⁻¹⁶ Ω m² in the ab plane and 31.6 along c, with a harmonic mean of 17.1."]}, "run_times": {"this_property": ["r²SCAN single point with band energies (10 atoms, 200 k-points, bands at 50 k-points): 33 s on 4 vCPUs (Intel Xeon).", "r²SCAN single point with band energies, 2 runs (10 atoms, 200 k-points): 25 s (bands at 105 k-points) and 62 s (bands at 320 k-points) on 16 vCPUs (Intel Xeon).", "BoltzTraP2, band interpolation and Boltzmann transport, 2 runs (10 atoms, 11 bands): 4 s (50 irreducible k-points) and 6 s (105 irreducible k-points) on 4 vCPUs (AMD EPYC).", "Together these used 26 vCPU-minutes."]}}